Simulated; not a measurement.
{"formula": "BaCu2SiS4", "space_group": "I222", "property": "band gap", "method": {"name": "HSE06, without phonons or spin–orbit coupling, but for the values that name the coupling", "program": "dft", "known_error": "In our tests on 80 compounds of Cu or Ag, HSE06 missed the measured gap by 0.35 eV on average, and was usually too narrow."}, "notes": ["Coordinates of k are in the reciprocal axes of the conventional cell."], "structure": {"cell": {"a": 6.107, "b": 7.279, "c": 8.046}, "sites": [["Ba", "2a", 0, 0, 0], ["Cu", "4j", 0, 0.5, 0.1627], ["Si", "2c", 0, 0, 0.5], ["S", "8k", 0.2029, 0.1678, 0.6554]], "relaxed_in": "r²SCAN", "starting_structure": "a calculated one, made by putting other elements into a structure from the Materials Project or the Crystallography Open Database and relaxing it with the learned potential PET-OMat"}, "values": {"band_gap_eV": 2.19, "gap_type": "direct", "valence_top_at": "zone-boundary point k = (0, 0, 1)", "conduction_bottom_at": "zone-boundary point k = (0, 0, 1)", "least_direct_gap_eV": 2.19, "band_gap_with_spin_orbit_eV": 2.18}, "ground_state": {"method": "r²SCAN", "program": "dft", "energy_above_hull_meV_per_atom": 39, "band_gap_eV": 1.38, "magnetic_order": "none"}, "notes_on_the_results": {"notes": ["The gap with spin–orbit coupling is HSE06's, less the 0.01 eV that the coupling takes from the gap in r²SCAN on this structure."]}, "run_times": {"this_property": ["HSE06 single point with band energies (8 atoms, 5×5×5 k-mesh, bands at 1 k-point): 32 s on 16 vCPUs (AMD EPYC).", "r²SCAN+SOC single point with band energies (8 atoms, 4×4×4 k-mesh, with a search for the band edges over many further k-points): 22 s on 16 vCPUs (AMD EPYC).", "Together these used 14 vCPU-minutes.", "Of these, the runs added for a study of the band edges with spin–orbit coupling (methods run: r²SCAN+SOC) used 5.9 vCPU-minutes.", "A calculation may also rest on runs that weren't added for it."]}}